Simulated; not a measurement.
{"formula": "RbMnSbCl6", "space_group": "P312", "property": "magnetocrystalline anisotropy and orbital moments", "method": {"name": "r²SCAN with spin–orbit coupling, in the projected form, by second variation", "program": "dft", "known_error": "On insulators with first-row d³ or high-spin d⁵ ions in our tests, it missed the measured anisotropy by up to 0.35 meV per magnetic atom. On eight of those in the DFT code, second variation missed by up to 0.13 meV, which was half of that crystal's measured value, and gave the wrong sign for one with a tiny anisotropy. r²SCAN has no unique form for spins that can tilt. On 60 random magnets with small cells, in the DFT code but with older PAW data and coarser k-meshes, the spin–orbit part in its multicollinear form, which we trust less, differed from the projected form's by a median of 21%, and had the other sign for 6. In the projected form, second variation came within 10% of self-consistent runs for 56 of the 58 of those that had both."}, "notes": ["These values belong to the calculated collinear order, which may well not be the real one, and another order would have others.", "The anisotropy is for 0 K, and includes the dipolar energy. We haven't tested the orbital moments against measurements.", "The remaining notes are on the crystal's structure and ground state.", "In our tests on five chlorides and bromides, the gap in r²SCAN with a U was up to 1.5 eV too narrow.", "With spin–orbit coupling a gap in r²SCAN+U+rVV10 is usually too narrow, so it needn't be nearer the real one than the gap without.", "r²SCAN+U+rVV10 can choose the wrong magnetic order, or give one to a crystal that really has none."], "caution": "The crystal's structure or ground state is in some doubt; see the notes after the results.", "values": {"anisotropy_constant_MJ_per_m3": 0.0057, "anisotropy_energy_meV_per_magnetic_atom": 0.0099, "easy_axis": "c", "hard_axis": "[120]", "direction_is_clear_of_the_known_error": false, "orbital_moments_μB": {"spins along c": {"Mn": 0.005}, "spins along a": {"Mn": 0.005}}}, "structure": {"cell": {"a": 6.77, "c": 7.025}, "sites": [["Rb", "1a", 0, 0, 0], ["Mn", "1d", "1/3", "2/3", 0.5], ["Sb", "1f", "2/3", "1/3", 0.5], ["Cl", "6l", 0.0132, 0.3792, 0.7118]], "relaxed_in": "r²SCAN+U+rVV10 (U = 1.7 eV on Mn)", "starting_structure": "a calculated one from the Alexandria database"}, "ground_state": {"method": "r²SCAN+U+rVV10", "program": "dft", "energy_above_hull_meV_per_atom": 43, "magnetic_order": "antiferromagnetic", "kind_of_order_is_decided_in_this_method": false}, "notes_on_the_results": {"notes": ["In the calculated order, spins are opposed in 2/3 of the Mn–Mn pairs at 6.77 Å and in all at 7.03 Å. The real crystal's pattern can be another.", "Spin–orbit coupling is added to the collinear state by second variation. In r²SCAN the spin moments within atomic spheres are Mn ±4.46, Cl ±0.03 μB. This calculation leaves out the U, so its moments and gap differ from the ground state's. Without spin–orbit coupling, and on a rough k-mesh, the gap is about 3.6 eV.", "The easiest direction comes out as c. Spins along a cost 0.0099 meV per magnetic atom more, and along [120], the hardest, 0.0296. The barrier between the first two is K = 0.0057 MJ/m³. K is less than semilocal functionals usually miss by in an insulator, so which direction is easier isn't settled. The order has less symmetry than the crystal, and this is for the domain whose spins are reversed by the shortest step along [110] and kept by that along a.", "In meV per magnetic atom, the energy along a less that along c is made of +0.0210 from spin–orbit coupling in second variation and −0.0110 from the dipolar fields between the atoms (without a sample's shape). Half the change in each element's spin–orbit energy is Rb −0.0002, Mn +0.0133, Sb +0.0099, Cl −0.0015. That splits what two elements cause together equally between them, and would add up to the first part if second order were exact.", "Orbital moments are means over a site's atoms, projected on orthogonalised (Löwdin) atomic orbitals, in second variation, and positive where parallel to the atom's spin.", "The dipolar part is summed over the spin density of the run without spin–orbit coupling. It leaves out each atom's field on itself, taking an atom to be all the points that lie nearest to it. With touching spheres as the atoms, it would be −0.0114 meV per magnetic atom, in place of −0.0110.", "In its projected form, r²SCAN sees the spin density only along the direction that is being tested, so a tilt of the spins away from that direction has no exchange field.", "The finest k-mesh has 192 points, with a smearing of 0.05 eV. The directions are compared by their free energies at that smearing. The PAW data and the cutoff, of 528 eV, are the defaults of the DFT code.", "The remaining notes are on the crystal's structure and ground state.", "The magnetic order is undecided, since the lowest states are too close to rank with confidence.", "The gap depends on the order: in r²SCAN+U+rVV10 and on the same k-points, another state, with a net moment of 5.0 μB per formula unit, has a gap that is 0.06 eV narrower."]}, "run_times": {"this_property": ["r²SCAN single point (18 atoms, 24 k-points, spin-polarised): 49 s on 8 vCPUs (Intel Xeon).", "NumPy and SciPy, dipolar sum over the spin density: 32 s on 8 vCPUs (Intel Xeon).", "r²SCAN single point with force-theorem magnetic anisotropy, continued from the converged state, 2 runs (18 atoms, 24 k-points, spin-polarised): 71 s and 5.7 min (192-point k-mesh for the non-self-consistent bands) on 8 vCPUs (Intel Xeon).", "Together these used 66 vCPU-minutes."]}}